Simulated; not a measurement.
{"material": "amorphous Hf₀.₈Al₀.₂O₁.₉ on Si", "family": "amorphous insulators on silicon, germanium and other cubic channels", "design": {"channel": "Si", "host": "Hf", "guest": "Al", "share": 0.2, "nitrogen": 0}, "what": "one cell of amorphous Hf₀.₈Al₀.₂O₁.₉", "formula": "Al8Hf32O76", "method": "Quenched from the melt with the learned potential PET-MAD, which also gave the vibrations, and relaxed with its cell in r²SCAN (our DFT code). The gap with vibrations is from one snapshot, so its difference from the gap at rest is noisy. A gap is at Γ. It passes over one filled level for every 20 anions, and up to as many empty ones that are spread over fewer than ten atoms. The optical permittivity is from r²SCAN in VASP.", "check_against_measurements": {"summary": "This method failed its check, against internal photoemission from one group on 12 channels and photoemission from seven groups on silicon. Between channels, a change in the insulator's conduction edge over the channel's valence edge was 0.68 eV off (root mean square), where 0.5 was allowed and predicting no change gives 0.70. A change of insulator was 0.69 eV off for electrons, against 0.64, and 0.87 for holes, against 0.92. Without silica, both were about twice as far off as predicting no change. Against internal photoemission, the conduction edges of insulators other than silica lay 0.5 eV too low on silicon, on average, and 0.5 eV too high on germanium. Barriers for holes were 0.7 eV too high on average, and Al₂O₃'s and HfO₂'s on silicon 0.9 to 2.3 eV too high. Nine of the alloy channels weren't compared, SiGe among them. The channel's gap, which the barrier for electrons subtracts, is unchecked, as are the density, the permittivity and the bonds.", "properties": {}}, "caveats": ["By our own rule, a cell is partly crystallised if its cations' strongest Bragg peak is over half a perfect crystal's. Glassy ones have 0.15 to 0.4 of it, and some lie between.", "The hybrid's gaps of these glasses can miss those of real films by about 2 eV either way. Silica's is 9.9 eV against a measured 8.9 (Afanas'ev and Stesmans, 2000)."], "quench_ps": 13.8, "partly_crystallised": false, "density_g_cm3": 7.94, "optical_permittivity_zz": 3.74, "gap_ev": {"r2scan": 4.674, "hse06": 5.77, "dielectric_dependent_pbe0": 6.694, "dielectric_dependent_pbe0_with_vibrations": 6.729}, "cations": {"Al": {"anions_around": 4.5, "median_bond_angstrom": 1.79}, "Hf": {"anions_around": 6.344, "median_bond_angstrom": 2.113}}, "largest_force_left_ev_angstrom": 0.043, "structure_from_learned_potential": {"lattice_angstrom": [[11.472, 0.0, 0.0], [0.0, 11.472, 0.0], [0.0, 0.0, 11.472]], "sites_fractional": [["O", 0.1524, 0.9113, 0.6836], ["Hf", 0.1112, 0.095, 0.6724], ["O", 0.2647, 0.0584, 0.57], ["Hf", 0.9677, 0.1857, 0.0959], ["Hf", 0.9309, 0.8458, 0.0821], ["O", 0.7151, 0.4523, 0.353], ["O", 0.8218, 0.673, 0.4331], ["Hf", 0.8098, 0.3917, 0.9242], ["Al", 0.4338, 0.386, 0.552], ["O", 0.7011, 0.074, 0.8664], ["O", 0.3121, 0.2937, 0.9945], ["O", 0.2803, 0.4137, 0.7979], ["O", 0.4842, 0.4466, 0.9424], ["O", 0.3033, 0.6379, 0.8934], ["Hf", 0.3499, 0.2351, 0.8132], ["O", 0.507, 0.8916, 0.0012], ["O", 0.9656, 0.693, 0.0056], ["Hf", 0.6789, 0.0753, 0.2516], ["O", 0.1386, 0.5411, 0.0162], ["O", 0.0862, 0.6981, 0.7918], ["O", 0.0635, 0.6642, 0.4664], ["Hf", 0.7107, 0.4474, 0.6379], ["O", 0.9464, 0.2235, 0.2617], ["Hf", 0.2509, 0.5331, 0.6683], ["O", 0.3454, 0.0602, 0.0923], ["O", 0.7999, 0.3227, 0.7361], ["Hf", 0.9885, 0.3399, 0.6089], ["Al", 0.713, 0.149, 0.0039], ["O", 0.8578, 0.4561, 0.5406], ["Hf", 0.5616, 0.3691, 0.3322], ["O", 0.8062, 0.1031, 0.1242], ["Al", 0.5441, 0.3761, 0.0689], ["Hf", 0.4162, 0.1219, 0.4896], ["O", 0.013, 0.991, 0.0293], ["O", 0.4706, 0.2932, 0.1811], ["Hf", 0.9731, 0.5276, 0.093], ["O", 0.8758, 0.2245, 0.5146], ["O", 0.5942, 0.3716, 0.5437], ["O", 0.0724, 0.4913, 0.6704], ["O", 0.456, 0.7665, 0.5349], ["Hf", 0.9479, 0.559, 0.3997], ["O", 0.5057, 0.6674, 0.7811], ["Hf", 0.4184, 0.7793, 0.8941], ["O", 0.0279, 0.6189, 0.2451], ["Hf", 0.8653, 0.0379, 0.5248], ["O", 0.4641, 0.5039, 0.3884], ["Hf", 0.7898, 0.8157, 0.3382], ["Hf", 0.2986, 0.4718, 0.9722], ["O", 0.8878, 0.4652, 0.2493], ["O", 0.2215, 0.3623, 0.2432], ["O", 0.1752, 0.9395, 0.253], ["O", 0.1415, 0.1493, 0.1154], ["Hf", 0.7644, 0.7561, 0.6036], ["Hf", 0.196, 0.3283, 0.4102], ["O", 0.5342, 0.0545, 0.364], ["O", 0.6855, 0.492, 0.8182], ["O", 0.7653, 0.852, 0.0407], ["O", 0.9654, 0.3557, 0.0513], ["O", 0.1313, 0.2465, 0.5614], ["Hf", 0.0635, 0.7777, 0.6101], ["O", 0.1538, 0.8508, 0.4657], ["O", 0.6687, 0.838, 0.4709], ["O", 0.0036, 0.2291, 0.7417], ["O", 0.426, 0.2876, 0.4258], ["O", 0.9426, 0.8411, 0.2563], ["O", 0.3609, 0.5333, 0.1183], ["O", 0.2626, 0.1631, 0.3496], ["O", 0.1219, 0.7986, 0.1113], ["O", 0.0311, 0.3951, 0.4256], ["Hf", 0.5156, 0.8711, 0.3895], ["Hf", 0.1206, 0.7613, 0.3042], ["Hf", 0.4055, 0.604, 0.2631], ["O", 0.5901, 0.4771, 0.1781], ["O", 0.468, 0.1093, 0.8686], ["O", 0.4923, 0.7553, 0.252], ["O", 0.2653, 0.6789, 0.3128], ["O", 0.7318, 0.6846, 0.2168], ["O", 0.6547, 0.6151, 0.6051], ["Al", 0.5659, 0.564, 0.8808], ["Hf", 0.3223, 0.8767, 0.607], ["Hf", 0.1475, 0.7096, 0.9557], ["Hf", 0.1802, 0.0159, 0.4075], ["O", 0.649, 0.8966, 0.2492], ["O", 0.906, 0.6762, 0.672], ["O", 0.6932, 0.236, 0.3209], ["O", 0.6651, 0.3015, 0.0072], ["O", 0.9334, 0.4972, 0.8708], ["O", 0.6785, 0.8491, 0.7205], ["O", 0.4205, 0.8843, 0.7567], ["O", 0.2718, 0.4356, 0.5231], ["O", 0.4972, 0.0174, 0.5981], ["O", 0.8557, 0.2089, 0.9382], ["O", 0.801, 0.0068, 0.3657], ["Hf", 0.2982, 0.2312, 0.1615], ["Al", 0.5059, 0.6524, 0.6273], ["Al", 0.7373, 0.5253, 0.2096], ["Hf", 0.8474, 0.316, 0.3628], ["O", 0.9017, 0.8601, 0.5368], ["O", 0.5926, 0.0921, 0.0912], ["O", 0.7272, 0.0778, 0.6419], ["O", 0.4299, 0.5196, 0.6351], ["O", 0.9427, 0.0274, 0.6986], ["O", 0.2196, 0.1348, 0.8018], ["O", 0.7922, 0.5126, 0.0582], ["Hf", 0.5944, 0.9964, 0.7405], ["Al", 0.4735, 0.0428, 0.0101], ["O", 0.3574, 0.9416, 0.4291], ["O", 0.2614, 0.856, 0.9544], ["Al", 0.9865, 0.5845, 0.7641], ["Hf", 0.1868, 0.9712, 0.0807], ["Hf", 0.6236, 0.7842, 0.1055], ["Hf", 0.8379, 0.1495, 0.769], ["O", 0.5524, 0.6723, 0.9917], ["O", 0.0367, 0.0557, 0.4903], ["O", 0.2468, 0.7071, 0.6311], ["O", 0.4057, 0.2544, 0.6455]]}, "structure_after_r2scan": {"lattice_angstrom": [[11.641, 0.267, 0.016], [0.267, 11.565, 0.084], [0.016, 0.084, 11.104]], "sites_fractional": [["O", 0.1453, 0.9046, 0.6894], ["Hf", 0.1128, 0.0877, 0.6792], ["O", 0.2642, 0.0497, 0.5754], ["Hf", 0.9684, 0.1855, 0.0981], ["Hf", 0.933, 0.8539, 0.0725], ["O", 0.7067, 0.4513, 0.3588], ["O", 0.8285, 0.6738, 0.4353], ["Hf", 0.8101, 0.3929, 0.9266], ["Al", 0.428, 0.387, 0.5563], ["O", 0.7061, 0.0846, 0.865], ["O", 0.3205, 0.2912, 0.9954], ["O", 0.2773, 0.4083, 0.8], ["O", 0.4842, 0.4488, 0.9415], ["O", 0.3065, 0.6333, 0.8896], ["Hf", 0.3415, 0.2287, 0.8159], ["O", 0.5108, 0.8929, 0.9907], ["O", 0.9693, 0.6997, 0.996], ["Hf", 0.6759, 0.0787, 0.2551], ["O", 0.139, 0.54, 0.0151], ["O", 0.0957, 0.6802, 0.7831], ["O", 0.0653, 0.6685, 0.4646], ["Hf", 0.7089, 0.4478, 0.6313], ["O", 0.9428, 0.2239, 0.2669], ["Hf", 0.2447, 0.5366, 0.6749], ["O", 0.3474, 0.0551, 0.0897], ["O", 0.8094, 0.3313, 0.7359], ["Hf", 0.9932, 0.3372, 0.6119], ["Al", 0.7158, 0.1536, 0.0063], ["O", 0.8578, 0.451, 0.5329], ["Hf", 0.5584, 0.3673, 0.3369], ["O", 0.8068, 0.1035, 0.1288], ["Al", 0.5445, 0.3782, 0.0715], ["Hf", 0.4111, 0.1219, 0.4931], ["O", 0.0143, 0.9998, 0.0248], ["O", 0.4724, 0.2944, 0.1835], ["Hf", 0.9692, 0.5292, 0.0865], ["O", 0.879, 0.2238, 0.5225], ["O", 0.5881, 0.3684, 0.5509], ["O", 0.0689, 0.4848, 0.6716], ["O", 0.4556, 0.7621, 0.5258], ["Hf", 0.9567, 0.5589, 0.3994], ["O", 0.5071, 0.6687, 0.7772], ["Hf", 0.4171, 0.7799, 0.891], ["O", 0.0309, 0.6172, 0.2402], ["Hf", 0.8709, 0.0372, 0.5232], ["O", 0.4602, 0.505, 0.3957], ["Hf", 0.7885, 0.8145, 0.3346], ["Hf", 0.3011, 0.4703, 0.976], ["O", 0.8834, 0.4714, 0.2552], ["O", 0.2202, 0.3577, 0.2388], ["O", 0.1721, 0.9405, 0.2479], ["O", 0.1444, 0.1516, 0.1136], ["Hf", 0.7614, 0.7536, 0.6076], ["Hf", 0.2022, 0.3283, 0.4137], ["O", 0.5272, 0.06, 0.3582], ["O", 0.6844, 0.4921, 0.8167], ["O", 0.7681, 0.8512, 0.0403], ["O", 0.9622, 0.3557, 0.055], ["O", 0.1364, 0.2409, 0.5639], ["Hf", 0.0588, 0.779, 0.6102], ["O", 0.1538, 0.8525, 0.4643], ["O", 0.6682, 0.8361, 0.4708], ["O", 0.0068, 0.2239, 0.7482], ["O", 0.4193, 0.29, 0.4259], ["O", 0.9396, 0.8397, 0.2513], ["O", 0.3602, 0.5337, 0.1244], ["O", 0.2672, 0.1608, 0.3516], ["O", 0.1174, 0.8028, 0.1058], ["O", 0.0387, 0.3957, 0.4272], ["Hf", 0.5166, 0.8765, 0.3866], ["Hf", 0.1189, 0.7617, 0.3004], ["Hf", 0.4134, 0.6111, 0.2633], ["O", 0.5863, 0.4798, 0.1812], ["O", 0.4712, 0.1064, 0.8609], ["O", 0.4935, 0.762, 0.2471], ["O", 0.2678, 0.6856, 0.3037], ["O", 0.7265, 0.6843, 0.2205], ["O", 0.6535, 0.6152, 0.5999], ["Al", 0.5641, 0.5641, 0.8818], ["Hf", 0.3136, 0.8642, 0.599], ["Hf", 0.1505, 0.7063, 0.954], ["Hf", 0.1822, 0.0165, 0.4041], ["O", 0.6466, 0.9012, 0.2452], ["O", 0.9047, 0.676, 0.6781], ["O", 0.6941, 0.2362, 0.3294], ["O", 0.67, 0.3065, 0.0132], ["O", 0.9334, 0.5008, 0.8823], ["O", 0.6811, 0.8528, 0.7276], ["O", 0.4057, 0.8793, 0.7486], ["O", 0.2685, 0.4377, 0.528], ["O", 0.5096, 0.0189, 0.5918], ["O", 0.8567, 0.211, 0.9401], ["O", 0.7976, 0.0018, 0.3665], ["Hf", 0.3017, 0.2243, 0.1645], ["Al", 0.5021, 0.6456, 0.6207], ["Al", 0.7319, 0.5276, 0.2142], ["Hf", 0.8423, 0.3204, 0.3692], ["O", 0.8991, 0.8595, 0.5422], ["O", 0.5933, 0.0954, 0.087], ["O", 0.7315, 0.0826, 0.638], ["O", 0.4244, 0.5191, 0.6419], ["O", 0.9441, 0.0279, 0.7028], ["O", 0.2187, 0.1257, 0.8141], ["O", 0.7876, 0.5167, 0.0593], ["Hf", 0.6048, 0.0061, 0.7379], ["Al", 0.4774, 0.0422, 0.008], ["O", 0.3562, 0.942, 0.4236], ["O", 0.2615, 0.85, 0.9538], ["Al", 0.9866, 0.5803, 0.7678], ["Hf", 0.1871, 0.9744, 0.0724], ["Hf", 0.6253, 0.787, 0.1007], ["Hf", 0.8402, 0.1553, 0.7657], ["O", 0.5521, 0.671, 0.9958], ["O", 0.0389, 0.055, 0.4899], ["O", 0.2476, 0.7044, 0.6229], ["O", 0.3999, 0.2504, 0.6453]]}, "run_times": ["r²SCAN and HSE06 on the channel's crystal in our DFT code (8 atoms): 26 s on 16 vCPUs (Intel Xeon).", "melt, quench and vibrations of the glass with PET-MAD, 6 runs (116 atoms): 1,861 to 2,797 s each on 4 vCPUs (AMD EPYC).", "r²SCAN relaxation of the glass in our DFT code, 6 runs (116 atoms): 190 to 754 s each on 16 vCPUs (AMD EPYC, Intel Xeon).", "levels of the glass in our DFT code, once with HSE06 and twice with dielectric-dependent PBE0, 6 runs (116 atoms): 586 to 992 s each on 16 vCPUs (AMD EPYC, Intel Xeon).", "melt and quench of the insulator on the channel with PET-MAD, 10 runs (220 atoms): 647 to 1,498 s each on 16 vCPUs (AMD EPYC, Intel Xeon).", "r²SCAN relaxation of the stack in our DFT code, 10 runs (220 atoms): 122 to 274 s each on 16 vCPUs (AMD EPYC, Intel Xeon)."]}